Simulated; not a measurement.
{"formula": "Ca2RhB", "space_group": "R3m", "property": "one free layer's structure and bands, and the energy to peel it off the crystal", "method": {"name": "r²SCAN+rVV10", "program": "dft", "known_error": "In our tests its exfoliation energies lay within the wide scatter of measurements for three crystals and 35% under the one measurement for a fourth, and of gapless layers only graphene has been compared, whose work function it put 0.3 eV too low."}, "notes": ["Energies are for each Å² that the layer has in the crystal.", "The layer's values leave out spin–orbit coupling.", "The layer was relaxed with about 14 Å of vacuum between its images, keeping its symmetry, and wasn't tested for distortions or unstable vibrations. Its cell is converged to about 0.3% by its stress, with any steps made between relaxations in fixed cells.", "The space group and the ground state are the bulk crystal's, as are the sizes of the errors in the later notes, though their warnings about the method hold for the layer too."], "caution": "Some of these results are doubtful; see the notes after them.", "structure": {"free_layer": {"layer_group_in_its_standard_setting": "p-6m2", "cell": {"a": 3.735, "b": 3.735, "gamma": 120.0}, "columns": ["element", "x", "y", "height_Å"], "atoms": [["Ca", 0.0, 0.0, -1.966], ["Ca", 0.0, 0.0, 1.966], ["Rh", 0.3333, 0.6667, 0.0], ["B", 0.6667, 0.3333, 0.0]], "relaxed_in": "r²SCAN+rVV10"}, "bulk_crystal": {"cell": {"a": 3.674, "c": 22.962}, "sites": [["Ca", "3a", 0, 0, 0], ["Ca", "3a", 0, 0, 0.1805], ["Rh", "3a", 0, 0, 0.4234], ["B", "3a", 0, 0, 0.757]], "relaxed_in": "r²SCAN+rVV10", "starting_structure": "a calculated one from the Alexandria database"}}, "values": {"exfoliation_energy_meV_per_Å2": 84.3, "exfoliation_energy_meV_per_atom": 246, "layer_band_gap_eV": 0.0, "layer_states_at_fermi_level_per_eV_per_atom": 0.54, "layer_work_function_eV": 3.6, "layer_magnetic_order": "none", "layer_thickness_between_outermost_nuclei_Å": 3.93, "layer_strain_when_freed_percent": 1.7, "layer_spacing_in_the_crystal_Å": 7.65, "shortest_contact_between_layers_Å": 4.1}, "ground_state": {"method": "r²SCAN+rVV10", "program": "dft", "energy_above_hull_meV_per_atom": 69, "magnetic_order": "none"}, "notes_on_the_results": {"notes": ["Those differ slightly, which adds to the error of any difference between the runs, and can by itself fail a check.", "The shortest contact between the crystal's layers is Ca–Ca, which may be partly a chemical bond, unlike those in the van der Waals crystals of our tests."]}, "run_times": {"this_property": ["r²SCAN+rVV10 single point (4 atoms, 2,025 k-points): 97 s on 4 vCPUs (Intel Xeon).", "r²SCAN+rVV10 single point (4 atoms, 2,025 k-points): 14 s on 16 vCPUs (AMD EPYC).", "r²SCAN+rVV10 single point, 4 runs (4 atoms, 225 k-points, cell with vacuum): from 8 s to 70 s (spin-polarised) on 4 vCPUs, summing to 2.5 min.", "r²SCAN+rVV10 relaxation in a fixed cell, 3 runs (4 atoms, 225 k-points, cell with vacuum, 4 steps): 32 to 36 s each on 4 vCPUs, summing to 1.7 min.", "r²SCAN+rVV10 single point with band energies (4 atoms, 225 k-points, bands at 108 k-points, cell with vacuum): 16 s on 4 vCPUs (AMD EPYC).", "Together these used 28 vCPU-minutes."]}}